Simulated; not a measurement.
{"formula": "Au", "space_group": "Fm-3m", "property": "the elastic constants, and the bulk, shear and Young's moduli", "method": {"name": "small strains, starting from the crystal as relaxed in LDA", "program": "our DFT code", "run_in": "LDA", "as_run": ["Our DFT code strained the relaxed crystal, in LDA."], "in_general": "The cell is strained slightly along each independent direction, its atoms are relaxed, and the elastic constants are read from the stresses, in the ground state's own method and magnetic order. The moduli are Hill's means for a dense polycrystal at 0 K. They say how a perfect crystal gives at first, and nothing of when it yields or breaks. Our DFT code, VASP or ABINIT gives the forces and stresses, and our own scripts fit the constants to them. Outside our DFT code they also relax the atoms, and they correct VASP's stress for its cutoff."}, "notes": ["Our DFT code strained the relaxed crystal, in LDA."], "values": {"bulk_modulus_in_GPa": 195, "shear_modulus_in_GPa": 25, "Young's_modulus_in_GPa": 72}, "structure": {"cell": {"a": 4.047}, "sites": [["Au", "4a", 0, 0, 0]], "relaxed_in": "LDA", "starting_structure": "a measured one from the Crystallography Open Database"}, "notes_on_the_results": {"notes": ["Elastic constants in GPa (atoms relaxed under strains of about 2%): C₁₁ = 214, C₁₂ = 186, C₄₄ = 36.9.", "A polycrystal, by Hill's mean: bulk modulus 195 GPa, shear modulus 24.9 GPa, Young's modulus 71.6 GPa, Poisson's ratio 0.44."]}, "run_times": {"this_calculation": ["Our DFT code, LDA relaxation in a fixed cell for the elastic constants, 2 runs (1 atom, 28×28×28 k-mesh, 1 step): 7 to 10 s each on 4 vCPUs (Intel Xeon)."]}}